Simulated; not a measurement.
{"material": "RuAl(110) on Ti-ended Ti₂SC(0001) (211 MAX structure)", "family": "metal films on conducting carbides and nitrides", "design": {"metal": "RuAl(110)", "substrate": "Ti2SC(0001):Ti"}, "interface": "RuAl(110) on Ti-ended Ti₂SC(0001) (211 MAX structure)", "metal_structure": "caesium chloride", "model": "A clean film on a clean face, at 0 K. It is strained to a common cell with at least six of its atoms to a layer, and never to a smaller one or a multiple of that, even where the two lattices match, so it usually meets the face at many different sites. The work of adhesion is the work to part them, or twice the metal's surface energy if that is less. The contact angle follows from it by the Young–Dupré equation.", "method": "r²SCAN+rVV10 with PAW at 450 eV, in the DFT code. The learned potential PET-MAD searched for the face's reconstruction and the film's placing, and DFT relaxed the lowest that it found, with the ceramic's lower half held and the film's outer layers rigid. There is no dipole correction. Each material's crystal and surface energy, and an insulator's band edges, were calculated once beforehand, and aren't among this design's timed runs.", "check_against_measurements": {"summary": "The work of adhesion was compared with published wetting, mostly read at second hand (Samsonov 1980, Xiao 1996, Nicholas 1998, Frage 2002, and others). Nearly all is of liquid drops, whose works were divided by 0.78, the median ratio of the liquids' measured tensions to the calculated surface energies. Only six pairs on these crystals were scored, too few for a verdict. Changes between Ag, Cu, Co and Ni on TiN were 0.89 J/m² off, against 1.68 for predicting none. The one change of substrate was 2.7 J/m² off, against a single doubtful angle for Co on ZrN, so the least change is supported only for a change of metal. On TiN and TiC, Ag, Cu, Co and Sn came out 0.5 to 1.2 J/m² too high. Pairs that reacted in the laboratory or were disputed were left out, though some are allowed here, such as Co on TiC. The angle was not scored, and the height is unchecked. Those six are all on the rock salt structure. Two that were found later, Cu on Mo₂C and Ag on Ti₂SnC, were missed by 0.1 and 0.2 J/m². The second was calculated to wet fully, so its value is just twice silver's surface energy. The other structures are unchecked, as are films of Sb, Bi and compounds.", "properties": {"work of adhesion": {"bar": "missed, with an error in a change of 1.30 J/m² where at most 0.45 was allowed, on 4 independent changes where 8 were needed", "least_change_taken_as_resolved": "1.5 J/m²"}}}, "warnings": ["This face's ending names its highest atoms, or an ionic crystal's highest cation, which needn't make up its whole outer plane.", "The film is perfectly ordered, and none of its elements is let gather at a face. Its contact angle is only formal."], "work_of_adhesion_J_per_m2": 4.65, "work_to_part_J_per_m2": 4.65, "work_to_part_before_sides_relax_J_per_m2": 4.95, "work_to_part_by_PET_MAD_J_per_m2": 4.42, "given_back_as_sides_relax_J_per_m2": {"film": 0.19, "ceramic": 0.12}, "contact_angle_degrees": 44, "metal_surface_energy_J_per_m2": 2.7, "ceramic_surface_energy_mean_of_both_faces_J_per_m2": 2.76, "first_layer_above_highest_ceramic_atom_angstrom": 2.29, "first_layer_to_nearest_ceramic_atom": {"Al–S": {"least_angstrom": 6.45, "mean_angstrom": 6.49, "film_atoms": 8, "film_atoms_near_the_least": 8, "near_means_within_angstrom": 0.35}, "Al–Ti": {"least_angstrom": 2.63, "mean_angstrom": 2.77, "film_atoms": 8, "film_atoms_near_the_least": 8, "near_means_within_angstrom": 0.35}, "Al–C": {"least_angstrom": 3.54, "mean_angstrom": 3.73, "film_atoms": 8, "film_atoms_near_the_least": 7, "near_means_within_angstrom": 0.35}, "Ru–S": {"least_angstrom": 6.24, "mean_angstrom": 6.29, "film_atoms": 8, "film_atoms_near_the_least": 8, "near_means_within_angstrom": 0.35}, "Ru–Ti": {"least_angstrom": 2.41, "mean_angstrom": 2.54, "film_atoms": 8, "film_atoms_near_the_least": 7, "near_means_within_angstrom": 0.35}, "Ru–C": {"least_angstrom": 3.35, "mean_angstrom": 3.57, "film_atoms": 8, "film_atoms_near_the_least": 6, "near_means_within_angstrom": 0.35}}, "in_the_top_angstrom_of_a_cell_of_the_bare_face": "1 Ti", "area_angstrom2": 97.3, "film_principal_strains": [0.0171, -0.0462], "angle_as_laid_between_film_shortest_in_plane_bond_and_face_shortest_repeat_degrees": 7.6, "k_mesh": [3, 2, 1], "crystals": ["Ti₂SC is indexed in P63/mmc, with a = 3.195 Å, c = 11.201 Å, as DFT relaxed it. It started from the Crystallography Open Database's entry 9008971, which PET-MAD relaxed first.", "RuAl is indexed in Pm-3m, with a = 2.977 Å, as DFT relaxed it. It started from the Crystallography Open Database's entry 1527371, which PET-MAD relaxed first."], "structure_relaxed_by_PET_MAD": {"cell_angstrom": [[-7.989, 2.767, 0.0], [-3.195, -11.069, 0.0], [0.0, 0.0, 29.241]], "elements": ["S", "S", "S", "S", "S", "S", "S", "S", "S", "S", "S", "Ti", "Ti", "Ti", "Ti", "Ti", "Ti", "Ti", "Ti", "Ti", "Ti", "Ti", "C", "C", "C", "C", "C", "C", "C", "C", "C", "C", "C", "Ti", "Ti", "Ti", "Ti", "Ti", "Ti", "Ti", "Ti", "Ti", "Ti", "Ti", "S", "S", "S", "S", "S", "S", "S", "S", "S", "S", "S", "Ti", "Ti", "Ti", "Ti", "Ti", "Ti", "Ti", "Ti", "Ti", "Ti", "Ti", "C", "C", "C", "C", "C", "C", "C", "C", "C", "C", "C", "Ti", "Ti", "Ti", "Ti", "Ti", "Ti", "Ti", "Ti", "Ti", "Ti", "Ti", "Al", "Al", "Al", "Al", "Al", "Al", "Al", "Al", "Ru", "Ru", "Ru", "Ru", "Ru", "Ru", "Ru", "Ru", "Al", "Al", "Al", "Al", "Al", "Al", "Al", "Al", "Ru", "Ru", "Ru", "Ru", "Ru", "Ru", "Ru", "Ru", "Al", "Al", "Al", "Al", "Al", "Al", "Al", "Al", "Ru", "Ru", "Ru", "Ru", "Ru", "Ru", "Ru", "Ru", "Al", "Al", "Al", "Al", "Al", "Al", "Al", "Al", "Ru", "Ru", "Ru", "Ru", "Ru", "Ru", "Ru", "Ru"], "positions_angstrom": [[-6.391, -7.38, 5.5], [-9.587, -7.38, 5.5], [-4.794, -4.612, 5.5], [-7.989, -4.612, 5.5], [-3.196, -7.38, 5.5], [-3.196, -1.845, 5.5], [-6.391, -1.845, 5.5], [-1.598, -4.612, 5.5], [-4.794, -10.147, 5.5], [-4.794, 0.922, 5.5], [-7.989, 0.922, 5.5], [-7.99, -6.457, 7.004], [-3.196, -9.224, 7.004], [-6.392, -3.69, 7.004], [-9.587, -3.69, 7.004], [-4.794, -6.457, 7.004], [-4.794, -0.922, 7.004], [-7.99, -0.922, 7.004], [-3.196, -3.69, 7.004], [-6.392, -9.224, 7.004], [-6.392, 1.845, 7.004], [-1.599, -0.922, 7.004], [-4.794, -8.302, 8.258], [-7.989, -8.302, 8.258], [-3.196, -5.534, 8.258], [-6.391, -5.534, 8.258], [-9.587, -5.534, 8.258], [-1.598, -2.767, 8.258], [-4.794, -2.767, 8.258], [-7.989, -2.767, 8.258], [-0.0, 0.0, 8.258], [-3.196, 0.0, 8.258], [-6.391, 0.0, 8.258], [-6.391, -7.38, 9.351], [-9.586, -7.38, 9.351], [-4.793, -4.612, 9.351], [-7.989, -4.612, 9.351], [-3.195, -7.38, 9.351], [-3.195, -1.845, 9.351], [-6.391, -1.845, 9.351], [-1.598, -4.612, 9.351], [-4.793, -10.147, 9.351], [-4.793, 0.922, 9.351], [-7.989, 0.922, 9.351], [-7.985, -6.453, 11.048], [-3.196, -9.222, 11.051], [-6.391, -3.682, 11.062], [-9.592, -3.692, 11.056], [-4.789, -6.453, 11.056], [-4.793, -0.92, 11.068], [-7.989, -0.932, 11.058], [-3.196, -3.686, 11.058], [-6.388, -9.224, 11.055], [-6.386, 1.84, 11.05], [-1.598, -0.924, 11.053], [-6.386, -7.378, 12.729], [-9.577, -7.383, 12.731], [-4.786, -4.602, 12.753], [-8.002, -4.596, 12.756], [-3.202, -7.385, 12.766], [-3.186, -1.833, 12.773], [-6.39, -1.824, 12.779], [-1.611, -4.63, 12.76], [-4.785, -10.14, 12.757], [-4.795, 0.938, 12.755], [-7.98, 0.902, 12.736], [-4.776, -8.311, 13.902], [-7.992, -8.272, 13.875], [-3.221, -5.549, 13.915], [-6.404, -5.505, 13.858], [-9.579, -5.549, 13.852], [-1.606, -2.789, 13.866], [-4.778, -2.732, 13.906], [-8.008, -2.783, 13.896], [0.018, -0.014, 13.809], [-3.152, 0.023, 13.903], [-6.406, 0.011, 13.926], [-7.938, -6.448, 14.995], [-3.135, -9.269, 15.039], [-6.341, -3.662, 15.033], [-9.63, -3.714, 15.082], [-4.906, -6.486, 15.006], [-4.762, -0.807, 15.05], [-8.044, -0.928, 15.027], [-3.198, -3.714, 15.002], [-6.444, -9.159, 15.034], [-6.41, 1.877, 14.981], [-1.491, -0.941, 14.981], [-13.65, -8.974, 17.506], [-17.597, -7.698, 17.428], [-14.361, -11.766, 17.607], [-18.351, -10.423, 17.456], [-15.104, -14.524, 17.496], [-19.156, -13.131, 17.392], [-15.992, -17.279, 17.415], [-20.013, -15.947, 17.39], [-15.236, -7.006, 17.26], [-11.246, -8.261, 17.165], [-15.986, -9.822, 17.322], [-12.015, -11.006, 17.202], [-16.722, -12.545, 17.274], [-12.734, -13.733, 17.282], [-17.584, -15.282, 17.156], [-13.57, -16.534, 17.216], [-15.587, -8.316, 19.495], [-11.582, -9.671, 19.451], [-16.383, -11.112, 19.524], [-12.364, -12.445, 19.502], [-17.181, -13.881, 19.467], [-13.165, -15.234, 19.471], [-17.981, -16.614, 19.448], [-13.982, -17.996, 19.43], [-13.185, -7.604, 19.518], [-17.187, -6.23, 19.497], [-13.976, -10.375, 19.569], [-17.976, -9.001, 19.51], [-14.761, -13.177, 19.573], [-18.766, -11.793, 19.507], [-15.569, -15.929, 19.515], [-19.578, -14.549, 19.482], [-13.577, -9.008, 21.636], [-17.571, -7.625, 21.636], [-14.376, -11.776, 21.636], [-18.37, -10.392, 21.636], [-15.175, -14.543, 21.636], [-19.169, -13.16, 21.636], [-15.974, -17.31, 21.636], [-19.968, -15.927, 21.636], [-15.175, -6.933, 21.636], [-11.18, -8.317, 21.636], [-15.974, -9.7, 21.636], [-11.979, -11.084, 21.636], [-16.772, -12.468, 21.636], [-12.778, -13.851, 21.636], [-17.571, -15.235, 21.636], [-13.577, -16.619, 21.636], [-15.574, -8.317, 23.741], [-11.58, -9.7, 23.741], [-16.373, -11.084, 23.741], [-12.379, -12.468, 23.741], [-17.172, -13.851, 23.741], [-13.178, -15.235, 23.741], [-17.971, -16.619, 23.741], [-13.976, -18.002, 23.741], [-13.178, -7.625, 23.741], [-17.172, -6.241, 23.741], [-13.976, -10.392, 23.741], [-17.971, -9.008, 23.741], [-14.775, -13.159, 23.741], [-18.77, -11.776, 23.741], [-15.574, -15.927, 23.741], [-19.568, -14.543, 23.741]]}, "structure_relaxed_by_DFT": {"cell_angstrom": [[-7.989, 2.767, 0.0], [-3.195, -11.069, 0.0], [0.0, 0.0, 29.241]], "elements": ["S", "S", "S", "S", "S", "S", "S", "S", "S", "S", "S", "Ti", "Ti", "Ti", "Ti", "Ti", "Ti", "Ti", "Ti", "Ti", "Ti", "Ti", "C", "C", "C", "C", "C", "C", "C", "C", "C", "C", "C", "Ti", "Ti", "Ti", "Ti", "Ti", "Ti", "Ti", "Ti", "Ti", "Ti", "Ti", "S", "S", "S", "S", "S", "S", "S", "S", "S", "S", "S", "Ti", "Ti", "Ti", "Ti", "Ti", "Ti", "Ti", "Ti", "Ti", "Ti", "Ti", "C", "C", "C", "C", "C", "C", "C", "C", "C", "C", "C", "Ti", "Ti", "Ti", "Ti", "Ti", "Ti", "Ti", "Ti", "Ti", "Ti", "Ti", "Al", "Al", "Al", "Al", "Al", "Al", "Al", "Al", "Ru", "Ru", "Ru", "Ru", "Ru", "Ru", "Ru", "Ru", "Al", "Al", "Al", "Al", "Al", "Al", "Al", "Al", "Ru", "Ru", "Ru", "Ru", "Ru", "Ru", "Ru", "Ru", "Al", "Al", "Al", "Al", "Al", "Al", "Al", "Al", "Ru", "Ru", "Ru", "Ru", "Ru", "Ru", "Ru", "Ru", "Al", "Al", "Al", "Al", "Al", "Al", "Al", "Al", "Ru", "Ru", "Ru", "Ru", "Ru", "Ru", "Ru", "Ru"], "positions_angstrom": [[-6.391, -7.38, 5.5], [-9.587, -7.38, 5.5], [-4.794, -4.612, 5.5], [-7.989, -4.612, 5.5], [-3.196, -7.38, 5.5], [-3.196, -1.845, 5.5], [-6.391, -1.845, 5.5], [-1.598, -4.612, 5.5], [-4.794, -10.147, 5.5], [-4.794, 0.922, 5.5], [-7.989, 0.922, 5.5], [-7.99, -6.457, 7.004], [-3.196, -9.224, 7.004], [-6.392, -3.69, 7.004], [-9.587, -3.69, 7.004], [-4.794, -6.457, 7.004], [-4.794, -0.922, 7.004], [-7.99, -0.922, 7.004], [-3.196, -3.69, 7.004], [-6.392, -9.224, 7.004], [-6.392, 1.845, 7.004], [-1.599, -0.922, 7.004], [-4.794, -8.302, 8.258], [-7.989, -8.302, 8.258], [-3.196, -5.534, 8.258], [-6.391, -5.534, 8.258], [-9.587, -5.534, 8.258], [-1.598, -2.767, 8.258], [-4.794, -2.767, 8.258], [-7.989, -2.767, 8.258], [-0.0, 0.0, 8.258], [-3.196, 0.0, 8.258], [-6.391, 0.0, 8.258], [-6.391, -7.38, 9.351], [-9.586, -7.38, 9.351], [-4.793, -4.612, 9.351], [-7.989, -4.612, 9.351], [-3.195, -7.38, 9.351], [-3.195, -1.845, 9.351], [-6.391, -1.845, 9.351], [-1.598, -4.612, 9.351], [-4.793, -10.147, 9.351], [-4.793, 0.922, 9.351], [-7.989, 0.922, 9.351], [-7.987, -6.45, 11.038], [-3.2, -9.218, 11.038], [-6.39, -3.68, 11.052], [-9.592, -3.686, 11.049], [-4.792, -6.448, 11.053], [-4.794, -0.916, 11.059], [-7.989, -0.928, 11.052], [-3.198, -3.683, 11.058], [-6.389, -9.219, 11.05], [-6.39, 1.841, 11.042], [-1.604, -0.919, 11.044], [-6.396, -7.374, 12.709], [-9.584, -7.375, 12.717], [-4.802, -4.598, 12.74], [-7.995, -4.587, 12.749], [-3.199, -7.373, 12.755], [-3.196, -1.828, 12.759], [-6.39, -1.825, 12.766], [-1.605, -4.617, 12.739], [-4.794, -10.136, 12.756], [-4.792, 0.949, 12.722], [-7.993, 0.909, 12.716], [-4.782, -8.294, 13.873], [-8.002, -8.27, 13.842], [-3.217, -5.545, 13.886], [-6.406, -5.516, 13.837], [-9.585, -5.542, 13.822], [-1.607, -2.778, 13.854], [-4.783, -2.729, 13.88], [-8.006, -2.765, 13.862], [0.01, -0.009, 13.815], [-3.168, 0.036, 13.872], [-6.4, 0.021, 13.88], [-7.957, -6.446, 14.957], [-3.127, -9.25, 15.01], [-6.35, -3.652, 14.993], [-9.617, -3.718, 15.025], [-4.9, -6.469, 14.973], [-4.768, -0.8, 15.014], [-8.036, -0.922, 14.988], [-3.214, -3.713, 14.961], [-6.454, -9.143, 14.992], [-6.402, 1.87, 14.933], [-1.521, -0.927, 14.958], [-13.667, -9.007, 17.477], [-17.603, -7.713, 17.37], [-14.357, -11.792, 17.579], [-18.349, -10.435, 17.394], [-15.089, -14.539, 17.458], [-19.152, -13.141, 17.324], [-15.998, -17.291, 17.366], [-20.016, -15.969, 17.331], [-15.244, -7.036, 17.224], [-11.257, -8.28, 17.163], [-15.989, -9.869, 17.303], [-12.018, -10.997, 17.154], [-16.706, -12.588, 17.244], [-12.735, -13.729, 17.262], [-17.578, -15.283, 17.138], [-13.565, -16.55, 17.196], [-15.587, -8.338, 19.45], [-11.577, -9.692, 19.414], [-16.386, -11.134, 19.485], [-12.361, -12.456, 19.462], [-17.184, -13.895, 19.439], [-13.162, -15.25, 19.426], [-17.981, -16.632, 19.401], [-13.978, -18.011, 19.388], [-13.186, -7.618, 19.468], [-17.183, -6.247, 19.445], [-13.977, -10.393, 19.526], [-17.975, -9.017, 19.449], [-14.76, -13.198, 19.531], [-18.769, -11.809, 19.44], [-15.568, -15.948, 19.47], [-19.576, -14.567, 19.425], [-13.579, -9.023, 21.57], [-17.573, -7.639, 21.57], [-14.378, -11.79, 21.57], [-18.372, -10.406, 21.57], [-15.177, -14.557, 21.57], [-19.171, -13.174, 21.57], [-15.975, -17.325, 21.57], [-19.97, -15.941, 21.57], [-15.176, -6.947, 21.57], [-11.182, -8.331, 21.57], [-15.975, -9.714, 21.57], [-11.981, -11.098, 21.57], [-16.774, -12.482, 21.57], [-12.78, -13.865, 21.57], [-17.573, -15.249, 21.57], [-13.579, -16.633, 21.57], [-15.576, -8.331, 23.675], [-11.582, -9.714, 23.675], [-16.375, -11.098, 23.675], [-12.38, -12.482, 23.675], [-17.174, -13.865, 23.675], [-13.179, -15.249, 23.675], [-17.973, -16.633, 23.675], [-13.978, -18.016, 23.675], [-13.179, -7.639, 23.675], [-17.174, -6.255, 23.675], [-13.978, -10.406, 23.675], [-17.973, -9.022, 23.675], [-14.777, -13.174, 23.675], [-18.771, -11.79, 23.675], [-15.576, -15.941, 23.675], [-19.57, -14.557, 23.675]]}, "run_times": ["search of a film's placings with PET-MAD (152 atoms): 52 s on 16 vCPUs (AMD EPYC).", "r²SCAN+rVV10 relaxation of a slab, 5 runs (64 to 152 atoms): 48 to 314 s each on 16 vCPUs (AMD EPYC, Intel Xeon)."]}